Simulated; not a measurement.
{"formula": "GdNiGe3", "space_group": "Cmmm", "property": "magnetic moments under pressure", "method": {"name": "r²SCAN, from cells of slightly less and more volume with the shape and atoms relaxed, at 0 K", "program": "dft", "known_error": "In our tests of r²SCAN on three strongly magnetic metals, the net moment's fall with pressure was within 12% of the measured one in two of them, but three times too small in YFe₂, and in 29 crystals whose d ln m/d ln V was 1 or more, another meta-GGA found no magnetic order in half, and typically differed by a factor of two in the rest."}, "notes": ["The remaining notes are on the crystal's structure and ground state.", "r²SCAN can choose the wrong magnetic order in a metal."], "values": {"log_moment_slope_with_log_volume": 0.02, "hydrostatic_bulk_modulus_GPa": 104}, "structure": {"cell": {"a": 4.088, "b": 21.544, "c": 4.104}, "sites": [["Gd", "4i", 0, 0.1685, 0], ["Ni", "4j", 0, 0.3904, 0.5], ["Ge", "4i", 0, 0.4429, 0], ["Ge", "4j", 0, 0.0572, 0.5], ["Ge", "4j", 0, 0.2838, 0.5]], "relaxed_in": "r²SCAN", "starting_structure": "a calculated one from the Materials Project"}, "ground_state": {"method": "r²SCAN", "program": "dft", "energy_above_hull_meV_per_atom": 0, "magnetic_order": "antiferromagnetic"}, "notes_on_the_results": {"notes": ["With 2% less and more volume (steps of 0.02 in ln V), and the shape and atoms relaxed, in the same magnetic order, the pressure changes by +2.17 and −1.98 GPa, which is a bulk modulus of 104 GPa. Each 1% of volume changes a by 0.35%, b by 0.23% and c by 0.42%.", "The integral of the spin density's size, which is 1.47 μB per atom, changes by −0.04% when squeezed and by +0.04% when stretched, so d ln m/d ln V is 0.02."]}, "run_times": {"this_property": ["r²SCAN relaxation in a fixed cell, 6 runs (10 atoms, 560 k-points, spin-polarised): from 40 s (2 steps) to 80 s (4 steps) on 16 vCPUs (AMD EPYC), summing to 5.7 min."]}}